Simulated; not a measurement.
{"formula": "Nb3Si(PO4)6", "space_group": "R3", "property": "band gap and magnetic moments under pressure", "method": {"name": "r²SCAN, from cells of slightly less and more volume with the shape and atoms relaxed, at 0 K", "program": "dft", "known_error": "In our tests of r²SCAN on nine mostly stiff crystals without moments, the gap's dE/d ln V was on average 1.0 eV from the measured one and its dE/dP 7 meV per GPa, though a soft crystal's error per GPa can be many times that, and those tests say nothing of a magnet's slopes."}, "notes": ["The remaining notes are on the crystal's structure and ground state.", "r²SCAN can choose the wrong magnetic order, or give one to a crystal that really has none."], "caution": "Some of these results are doubtful; see the notes after them.", "structure": {"cell": {"a": 8.557, "c": 21.69}, "sites": [["Nb", "3a", 0, 0, 0], ["Nb", "3a", 0, 0, 0.2176], ["Nb", "3a", 0, 0, 0.498], ["Si", "3a", 0, 0, 0.7158], ["P", "9b", 0.0527, 0.3614, 0.7754], ["P", "9b", 0.0632, 0.6719, 0.2794], ["O", "9b", 0.0081, 0.1917, 0.0528], ["O", "9b", 0.036, 0.8389, 0.5542], ["O", "9b", 0.0172, 0.1726, 0.7645], ["O", "9b", 0.061, 0.8472, 0.2718], ["O", "9b", 0.153, 0.4629, 0.1175], ["O", "9b", 0.1505, 0.684, 0.6185], ["O", "9b", 0.1692, 0.4439, 0.8325], ["O", "9b", 0.1711, 0.6834, 0.3363]], "relaxed_in": "r²SCAN", "starting_structure": "a guess, made by putting other elements into another crystal's structure, and relaxing or resizing it with learned potentials"}, "values": {"gap_slope_with_pressure_meV_per_GPa": 31.3, "gap_slope_with_log_volume_eV": -2.19, "least_direct_gap_slope_with_log_volume_eV": -2.07, "log_moment_slope_with_log_volume": null, "hydrostatic_bulk_modulus_GPa": 69.8}, "ground_state": {"method": "r²SCAN", "program": "dft", "energy_above_hull_meV_per_atom": 3, "band_gap_eV": 0.21, "magnetic_order": "ferromagnetic", "kind_of_order_is_decided_in_this_method": false}, "notes_on_the_results": {"notes": ["With 1% less and more volume (steps of 0.01 in ln V), and the shape and atoms relaxed, in the same magnetic order, the pressure changes by +0.67 and −0.73 GPa, which is a bulk modulus of 69.8 GPa. Each 1% of volume changes a by 0.10% and c by 0.80%.", "The r²SCAN gap changes by +23 meV when squeezed and by −21 meV when stretched, so dE/d ln V is −2.19 eV and dE/dP is 31.3 meV per GPa.", "The least direct gap changes by +22 meV when squeezed and by −19 meV when stretched, so its dE/d ln V is −2.07 eV and its dE/dP is 29.6 meV per GPa.", "The moments are too weak for a slope, at 0.033 μB per atom. From the squeezed cell to the stretched one, the integral of the spin density's size is 0.033, 0.033 and 0.033 μB per atom.", "Its elastic constants didn't settle whether the structure is mechanically stable, and these results are for it with its symmetry kept.", "The remaining notes are on the crystal's structure and ground state.", "The magnetic order is undecided, since the lowest states are too close to rank with confidence. The spins lie 8.6 Å or more apart and hardly couple, so they would be paramagnetic at all but the lowest temperatures.", "Without a U, the gap in r²SCAN of a compound with moments on an open d shell can be several times too narrow."]}, "run_times": {"this_property": ["r²SCAN relaxation in a fixed cell, 7 runs (34 atoms, 98 k-points, spin-polarised): from 42 s (2 steps) to 2.2 min (8 steps) on 16 vCPUs (AMD EPYC), summing to 10 min.", "r²SCAN single point with band energies, 3 runs (34 atoms, 98 k-points, bands at 69 k-points, spin-polarised): 48 to 96 s each on 16 vCPUs (AMD EPYC), summing to 3.5 min.", "Together these used 3.6 vCPU-hours."]}}